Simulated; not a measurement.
{"formula": "Sr2RuIrO6", "space_group": "R-3", "property": "orbital make-up of the electronic states", "method": {"name": "r²SCAN, with Löwdin's projections of the states", "program": "our DFT code", "known_error": "In our tests on 61 crystals, our DFT code and VASP agreed within 0.05 eV on a centre and 1 point on a share nine times in ten, but another choice of orbitals often changes a share by 10 to 60% of itself, and typically moves a centre by 0.1 eV, or by 0.3 for an early metal's d and 0.7 for a metal's p."}, "notes": ["Our DFT code projects the states on free atoms' orbitals, made orthogonal by Löwdin's method, and our own script averages over energy, so counts and shares are approximate.", "A shell's centre is the mean energy of the middle 80% of its filled states, over all its element's atoms, and its marks are the means around their 10% and 90% points. Its count includes its share of the bonds, so a formally empty shell has one too.", "What a shell has below the lowest energy that is counted, as in the 2s bands of N, O and F, is left out, so its count can be short.", "Energies are from the valence-band top, and states are counted down to −12 eV. A shell may have gaps between its marks, so its centre is a mean and needn't be a level. Weight in a distant band can pull a mark far out, and the centre too.", "The shares of the highest filled and the lowest empty state are means over any states that are degenerate with them. Those within 0.3 eV can differ, since a flatter band nearby can outweigh that state.", "The rest of the states lies in shells that aren't named, such as most elements' outer s, or in no orbital, as between the atoms. Most metals' empty p shells aren't projected on, so their neighbours' counts and shares take in part of that weight.", "The empty d shell of Sr is projected on for the shares, and not for the counts.", "The d shell of Sr is wide enough to take in part of the neighbours' states, so its weight in the filled states can be too high.", "These states are calculated without spin–orbit coupling, which would split Ir 5d, and could mix or swap the make-up of the band edges.", "The remaining notes are on the crystal's structure and ground state.", "The magnetic orders were compared without spin–orbit coupling, which is strong on Ru and Ir, and can change which is lowest.", "r²SCAN can choose the wrong magnetic order, or give one to a crystal that really has none."], "caution": "The crystal's structure or ground state is in some doubt; see the notes after the results.", "values": {"filled_shells": {"Ru 4d": {"electrons_per_atom": 5.8, "centre_eV": -4.55, "lower_mark_eV": -7.5, "upper_mark_eV": -0.9}, "Ir 5d": {"electrons_per_atom": 6.8, "centre_eV": -3.42, "lower_mark_eV": -7.1, "upper_mark_eV": -0.3}, "O 2p": {"electrons_per_atom": 5.0, "centre_eV": -4.28, "lower_mark_eV": -7.0, "upper_mark_eV": -1.6}}, "shares_within_0.3_eV_of_the_valence_band_top_percent": {"Ir 5d": 49, "O 2p": 38, "Ru 4d": 10, "Sr 4d": 2, "the rest": 2}, "shares_within_0.3_eV_of_the_conduction_band_bottom_percent": {"Ru 4d": 57, "O 2p": 27, "Ir 5d": 10, "Sr 4d": 2, "the rest": 4}, "shares_of_the_highest_filled_state_percent": {"Ir 5d": 52, "O 2p": 38, "Ru 4d": 6, "Sr 4d": 2, "the rest": 2}, "shares_of_the_lowest_empty_state_percent": {"Ru 4d": 53, "Ir 5d": 24, "O 2p": 15, "Sr 4d": 1, "the rest": 8}, "other_spins_edge_below_the_valence_band_top_eV": 0.03, "other_spins_edge_above_the_conduction_band_bottom_eV": 0.69, "top_and_bottom_have_opposite_spins": false}, "structure": {"cell": {"a": 5.638, "c": 13.304}, "sites": [["Sr", "6c", 0, 0, 0.2506], ["Ru", "3a", 0, 0, 0], ["Ir", "3b", 0, 0, 0.5], ["O", "18f", 0.0054, 0.4385, 0.7496]], "relaxed_in": "r²SCAN", "starting_structure": "a calculated one from the Alexandria database"}, "ground_state": {"method": "r²SCAN", "program": "our DFT code", "energy_above_hull_meV_per_atom": 26, "magnetic_order": "ferromagnetic"}, "notes_on_the_results": {"notes": ["The remaining notes are on the crystal's structure and ground state.", "Without a U, the gap in r²SCAN of a compound with moments on an open d shell can be several times too narrow."]}, "run_times": {"this_property": ["Our DFT code, r²SCAN single point with density of states, 2 runs (10 atoms, 7×7×7 k-mesh, 12×12×12 k-mesh for the density of states, spin-polarised): 30 to 36 s each on 16 vCPUs (AMD EPYC).", "Of these, the runs added for the analysis of the shells (methods run: r²SCAN) used 9.6 vCPU-minutes.", "Of these, the runs added for the analysis of the band edges (methods run: r²SCAN) used 8.0 vCPU-minutes.", "A calculation may also rest on runs that weren't added for it."]}}